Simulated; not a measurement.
{"formula": "AgAsSeO6", "space_group": "P312", "property": "surface energy and band edges", "of": {"face": "(1 0 -1 0)", "terminations": ["half a plane of AgO2, with As at 1.41 Å beneath it as cut", "half a plane of AgO2, with Se at 1.38 Å beneath it as cut"]}, "method": {"name": "r²SCAN on a slab", "program": "dft"}, "notes": ["The cut leaves half of one plane on each side, and a face that ends in a whole plane can have very different values.", "The cut breaks 7.7 Ag–O (2.46 Å), 3.9 As–O (1.84 Å) and 3.9 Se–O (1.81 Å) bonds per nm², for the two new faces together.", "The slab's two sides differ, so its energy and stress are their means, and any pair of numbers is in the order of the terminations.", "The slab is bare and stoichiometric. A learned potential (PET-OMat) chose its cut.", "The remaining notes are on the crystal's structure and ground state.", "r²SCAN puts Cu's and Ag's filled d levels too high, so such a compound's gap is typically 0.8 to 1.5 eV too narrow, and can close."], "caution": "Some of these results are doubtful; see the notes after them.", "structure": {"cell": {"a": 4.823, "c": 5.36}, "sites": [["Ag", "1a", 0, 0, 0], ["As", "1d", "1/3", "2/3", 0.5], ["Se", "1f", "2/3", "1/3", 0.5], ["O", "6l", 0.38, 0.0044, 0.3081]], "relaxed_in": "r²SCAN", "starting_structure": "a calculated one from the Alexandria database", "slab": {"atoms": 90, "thickness_A": 20.9, "surface_cell": {"a": 4.82, "b": 10.72, "gamma": 90.0}}}, "values": {"mean_surface_energy_J_per_m2": null, "ionisation_energy_eV": null, "electron_affinity_eV": null}, "ground_state": {"method": "r²SCAN", "program": "dft", "energy_above_hull_meV_per_atom": 42, "magnetic_order": "none"}, "notes_on_the_results": {"notes": ["As cut, the slab has an electric field inside, from a polar cut or from charge that passes between its sides, and it wasn't relaxed. Another termination of this face needn't have one. Such a field tilts a slab's levels, and makes its energy depend on its thickness. So its figures are unreliable, and none is given as a value."], "on_the_method": {"known_error": "None applies, since it gives no value."}}, "run_times": {"this_property": ["The learned potential PET-OMat, first guess at the structure, which DFT may not use (9 atoms): 8 s on 4 vCPUs (Intel Xeon).", "The learned potential PET-OMat, screening and relaxations of candidate slabs, 3 runs (at most 128 atoms): from 1.8 min (1 face) to 8.2 min (13 faces) on 16 vCPUs, summing to 13 min.", "r²SCAN relaxation in a fixed cell, 8 runs (cell with vacuum): from 36 s (54 atoms, 15 k-points, 5 steps) to 4.8 min (90 atoms, 32 k-points, 10 steps) on 16 vCPUs, summing to 12 min.", "r²SCAN single point, 18 runs: from 11 s (18 atoms, 168 k-points) to 5.5 min (90 atoms, 72 k-points, cell with vacuum) on 16 vCPUs, summing to 29 min.", "r²SCAN single point, 2 runs: 14 s (9 atoms, 264 k-points) and 64 s (18 atoms, 162 k-points) on 4 vCPUs.", "r²SCAN single point with band energies, 2 runs (cell with vacuum): 92 s (72 atoms, 24 k-points, bands at 22 k-points) and 2.6 min (54 atoms, 96 k-points, bands at 29 k-points) on 16 vCPUs (AMD EPYC).", "r²SCAN single point with band energies, 2 runs (9 atoms, bands at 1 k-point): 7 s (6×6×6 k-mesh) and 12 s (180 k-points) on 4 vCPUs.", "HSE06 single point with band energies (9 atoms, 180 k-points, bands at 4 k-points): 34 s on 16 vCPUs (AMD EPYC).", "HSE06 single point, 3 runs (cell with vacuum): from 2.1 min (54 atoms, 8 k-points) to 2.8 min (54 atoms, 10 k-points) on 16 vCPUs, summing to 7.1 min.", "Together these used 18 vCPU-hours.", "These runs were for 4 cuts of its faces together."]}}